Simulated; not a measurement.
{"formula": "Cs2Th2S5", "space_group": "Cmce", "property": "refractive index and optical absorption", "method": {"name": "r²SCAN+rVV10 by independent particles, moved to HSE06's gap, without excitons, local fields, phonons or spin–orbit coupling", "program": "dft", "known_error": "In our tests on 54 crystals with direct gaps over 1.2 eV, it missed the refractive index measured below the gap by 3% on average, while Abbe numbers were about a quarter too high, and absorption near the edge was often only half the measured."}, "notes": ["The onsets share the error of HSE06's gap. In our tests on 150 semiconductors to which it gave 1 to 4 eV, HSE06 missed the measured gap by 0.3 eV on average, and was up to about 1 eV too narrow in ionic ones.", "Coordinates of k are in the reciprocal axes of the conventional cell.", "The remaining notes are on the crystal's structure and ground state.", "The gap in r²SCAN+rVV10 is typically 20 to 30% too narrow, by our tests.", "With spin–orbit coupling a gap in r²SCAN+rVV10 is usually too narrow, so it needn't be nearer the real one than the gap without."], "caution": "Some of these results are doubtful; see the notes after them.", "values": {"refractive_index_at_long_wavelengths": 2.37, "electronic_permittivity": 5.63, "refractive_index_at_589_nm": 2.53, "refractive_index_at_589_nm_by_polarisation": {"along a": 2.35, "along b": 2.61, "along c": 2.61}, "birefringence_at_long_wavelengths": 0.187, "birefringence_at_589_nm": 0.259, "abbe_number": null, "onset_of_direct_absorption_at_1_per_μm_eV": 3.05, "onset_above_band_gap_eV": 1.09, "onset_of_direct_absorption_at_10_per_μm_eV": 3.43, "direct_absorption_at_589_nm_per_μm": 0.74, "efficiency_of_an_ideal_solar_cell_0.5_μm_thick_by_direct_absorption_percent": 11.6}, "structure": {"cell": {"a": 16.712, "b": 7.899, "c": 7.905}, "sites": [["Cs", "8d", 0.2089, 0, 0], ["Th", "8f", 0, 0.1652, 0.3347], ["S", "4a", 0, 0, 0], ["S", "16g", 0.1044, 0.1436, 0.6434]], "relaxed_in": "r²SCAN+rVV10", "starting_structure": "a calculated one from the Alexandria database"}, "ground_state": {"method": "r²SCAN+rVV10", "program": "dft", "energy_above_hull_meV_per_atom": 0, "magnetic_order": "none"}, "notes_on_the_results": {"notes": ["Every transition is moved up by 0.46 eV, which makes the least direct gap 1.98 eV, as in HSE06. The band gap in HSE06 is 1.96 eV, and without phonons nothing is absorbed between the two.", "The transition across r²SCAN+rVV10's least direct gap, at the zone-boundary point k = (1, 0, 0), is weak: its Kane energy 2|p|²/m is 0.17 eV, as a mean over polarisations (0.00 along a, 0.26 along b and 0.24 along c). That is summed over the 2 transitions within about 0.03 eV of the lowest. The first transition at that point whose mean Kane energy is 1 eV or more lies 1.39 eV higher.", "Direct absorption that is under 1 per μm, but can still matter in a thick piece, begins at the least direct gap of 1.98 eV.", "Some polarisation reaches 1 per μm at 2.05 eV, but from 2.19 to 2.95 eV none does, and only at 3.08 eV do they all. By axis, it is first reached at 3.00 eV along a, 2.05 eV along b and 2.05 eV along c. In between, the strongest absorption falls back to 0.79 per μm, at 2.64 eV.", "Up to 9 eV, the mean ε₂, smoothed by 0.1 eV, has peaks of 7.2 at 5.1 eV and 7.8 at 7.8 eV.", "Light of 589 nm lies above the direct gap, so the index there is the real part of a complex one, which we haven't tested and which can change fast with the wavelength. The mean index rises by 0.1010 from 656 to 486 nm, for an Abbe number of 15.1, which doesn't count, since the crystal absorbs at or near those wavelengths.", "Sunlight (AM1.5G) offers 15.6 mA/cm² above the band gap of 1.96 eV, of which a film 500 nm thick on a mirror, with no reflection at its front, absorbs 7.7. With only the radiative loss of a perfect absorber with that gap, a film's efficiency would be 11.6%.", "Spin–orbit coupling, which is left out, narrows the least direct gap by 0.15 eV, and may move the onsets by as much.", "A weaker band lies below the main absorption, and the onset at 1 per μm may be either's."]}, "run_times": {"this_property": ["HSE06 single point with band energies (18 atoms, 3×3×3 k-mesh, bands at 5 k-points): 27 s on 16 vCPUs (AMD EPYC).", "r²SCAN+rVV10 single point with independent-particle optics, 2 runs (18 atoms, 36 k-points): 71 s (1 k-point for the optics, 82 empty bands) and 17 min (140 empty bands, k·p interpolation between the k-points) on 4 vCPUs (Intel Xeon).", "Together these used 80 vCPU-minutes."]}}